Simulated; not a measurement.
{"material": "amorphous SiO₂/largely crystalline HfO₂ with an oxide layer of 50% C and 50% Ca", "family": "dipole layers between amorphous silica and largely crystalline hafnia", "design": {"dopant": "C", "codopant": "Ca", "share": 50}, "added_cations_1e14_per_cm2": {"C": 3.63, "Ca": 3.63}, "method": "Learned potentials made this structure. NEP89 quenched the two films, and PET-MAD relaxed them, and then, with every mass set to 25 u, melted the middle of the stack at 5000 K, held it at 3200 K for 4.5 ps, cooled it to 1400 K in 9 ps and then to 100 K, and relaxed it. r²SCAN at 500 eV (PAW, Γ point, dipole correction) then relaxed it for up to 12 steps, towards 0.12 eV/Å. Atoms tagged 0 stayed where the potentials put them, and those tagged 2 moved as one body. The undoped stacks' and crystalline oxides' values were calculated beforehand in the DFT code, with the same PAW files. A threshold shift is the vacuum step of a blank, which is the same stack with a layer of HfO₂, less this stack's. In trials with C alone, no chain of bonds joined the silica to the hafnia in 12 of 16 cells. The shift of such a cell is that of two separate faces with the oxide between them, and not of a bonded gate stack. About half of the carbon was free CO₂.", "check_against_measurements": "This method missed its check: for six elements, differences between mean shifts were 0.32 V off, where 0.25 was allowed and predicting no change gives 0.44. That supports a large change's direction, and not its size. The other quantities are unchecked. No measured shift was compared for C. No measured shift was compared for Ca.", "limits": "There is no silicon channel, gate metal or fixed charge, and the layer was put at the interface by hand. The potentials have no explicit long-range electrostatics. PET-MAD's energies favour large dipoles more than r²SCAN's do, so it probably exaggerates differences between layers. The slab's free faces can set its gap. The melt's height is fixed by an assumed volume for each oxide, which the added thickness mostly repeats.", "note": "This is one small glass. Its step scatters from glass to glass by 0.6 to 1.2 V, depending on the layer, so only the mean of many is a prediction. A state's shares are as the DFT code divides it among the atoms, and another division would give other shares.", "zero_of_the_shifts": "The blank only adds HfO₂ to HfO₂, which should shift nothing, yet its vacuum step lies 0.26 ± 0.05 V from that of the stack with no layer, for an unknown cause. So the zero of these shifts is unsure by about that much, and those from the blank were mostly more negative than the measured ones.", "threshold_shift_of_all_cells_V": {"mean": -0.777, "standard_error": 0.092, "cells": 124, "mean_from_the_stack_with_no_layer": -0.517}, "r2SCAN": {"vacuum_step_hafnia_less_silica_eV": -0.537, "slab_gap_eV": 4.266, "highest_filled_state_shares": {"O": 0.94, "Si": 0.04, "Hf": 0.0, "Ca": 0.02, "C": 0.0}, "lowest_empty_state_shares": {"O": 0.4, "Si": 0.0, "Hf": 0.6, "Ca": 0.0, "C": 0.0}, "threshold_shift_V": -0.739, "largest_force_left_eV_per_angstrom": 1.545, "dopants": {"C": {"effective_coordination_number": 2.4, "oxygen_bond_angstrom": 1.222, "share_of_its_oxygens_on_Si": 0.1, "share_of_its_oxygens_on_Hf": 0.3}, "Ca": {"effective_coordination_number": 4.33, "oxygen_bond_angstrom": 2.315, "share_of_its_oxygens_on_Si": 0.42, "share_of_its_oxygens_on_Hf": 0.42}}, "Si_O_Si_bridges": 45, "oxygens_on_one_Si": 6, "O_O_bonds": 0}, "structure_from_the_learned_potentials": {"cell_angstrom": [10.5, 10.5, 30.0], "elements": "O O O O O O Si O Si Si Si O O O O O Si Si Si O O O O O O Si Si Si O O O Si O O O O Si O O O O Si O O O O Si Si O O Si Si O O Si O O O O O Si Si Si Si O O O Si O O O Si O O Hf O O Hf Hf Hf O O O Hf O O O O Hf O O O Hf O O Hf O O O O Hf O Hf O O Hf O O O O O O Hf Hf Hf O Hf Hf O O O Hf Hf O Hf O O O Hf O Hf O O O O O O O O Hf Hf O O Hf O O O O O O Ca C O Ca O O Ca O O O C Ca C C", "tags": "01000110010010111010110110011101111010000110111101110000110000011010101022221112112112212212212122211122122221112211111112221112121121212122221111111111111111111111", "positions_angstrom": [[2.609, 7.785, 8.512], [8.479, 3.451, 12.61], [5.663, 5.964, 8.729], [4.306, 8.141, 6.564], [8.296, 1.01, 6.4], [9.425, 8.457, 11.663], [9.428, 9.969, 12.328], [8.242, 5.737, 7.724], [5.286, 4.387, 8.663], [9.599, 4.327, 11.898], [10.488, 8.053, 6.678], [6.395, 3.799, 7.654], [3.292, 3.036, 11.944], [2.153, 3.563, 5.944], [5.199, 3.833, 10.171], [1.244, 9.777, 9.694], [2.19, 4.247, 11.735], [8.825, 5.439, 6.238], [1.306, 8.185, 9.381], [3.838, 4.085, 8.001], [4.675, 1.281, 10.348], [2.88, 5.634, 12.217], [0.274, 1.742, 6.234], [6.336, 4.782, 13.678], [6.989, 7.821, 12.165], [6.728, 1.001, 6.731], [0.624, 3.317, 6.478], [4.07, 9.271, 13.71], [7.894, 6.939, 9.938], [9.774, 0.436, 11.063], [6.477, 1.127, 8.359], [5.656, 0.293, 9.499], [0.704, 4.006, 12.471], [6.623, 9.988, 10.533], [5.941, 2.547, 12.317], [6.797, 8.0, 7.748], [0.653, 3.461, 9.588], [1.538, 8.068, 6.16], [9.853, 0.628, 8.428], [2.889, 5.972, 6.489], [6.051, 10.086, 6.307], [2.2, 7.147, 12.306], [1.051, 1.918, 9.926], [4.785, 4.361, 5.584], [7.87, 10.207, 12.828], [1.855, 4.382, 10.167], [4.789, 2.661, 11.226], [0.222, 0.528, 9.773], [9.567, 6.902, 5.94], [9.773, 3.899, 10.325], [6.646, 9.446, 12.064], [8.376, 7.224, 11.453], [9.976, 4.324, 5.908], [4.895, 9.647, 8.628], [7.15, 6.618, 8.541], [6.222, 2.207, 5.747], [10.272, 10.4, 13.591], [1.5, 7.486, 10.869], [7.487, 4.775, 5.475], [0.604, 3.731, 8.032], [3.409, 4.463, 6.467], [5.507, 8.925, 7.31], [6.265, 3.812, 6.033], [6.968, 3.336, 13.396], [1.161, 7.111, 13.567], [0.049, 7.833, 8.33], [0.657, 2.141, 15.546], [2.859, 7.511, 6.928], [9.142, 5.898, 12.0], [9.984, 9.557, 6.329], [1.172, 1.973, 17.736], [9.77, 0.587, 6.821], [8.823, 3.609, 22.511], [1.83, 8.86, 22.518], [7.073, 10.273, 22.996], [3.573, 1.214, 24.525], [0.043, 4.872, 20.868], [5.31, 9.173, 16.906], [1.828, 3.681, 20.34], [5.325, 2.36, 24.099], [7.224, 2.391, 14.638], [5.406, 4.843, 18.788], [3.578, 8.905, 24.476], [10.454, 0.79, 19.116], [6.968, 7.313, 20.513], [1.826, 6.138, 22.708], [7.076, 6.464, 24.521], [10.484, 10.028, 20.863], [7.075, 5.023, 22.995], [1.826, 3.61, 22.514], [3.561, 4.742, 20.892], [5.328, 3.607, 22.512], [3.574, 10.272, 23.0], [9.113, 4.671, 15.456], [8.825, 8.858, 22.515], [7.091, 6.05, 18.928], [0.076, 6.464, 24.523], [5.324, 0.886, 22.711], [7.075, 1.215, 24.521], [0.061, 7.497, 20.737], [0.074, 6.203, 19.171], [8.835, 7.273, 18.773], [8.824, 2.361, 24.096], [3.576, 3.655, 24.47], [3.653, 10.053, 20.863], [1.827, 7.609, 24.101], [1.825, 0.887, 22.71], [0.074, 1.215, 24.523], [3.577, 6.462, 24.521], [6.856, 10.405, 16.966], [1.795, 10.328, 19.119], [9.773, 1.187, 17.026], [0.075, 10.274, 22.999], [3.575, 5.023, 22.995], [8.838, 8.604, 20.393], [1.59, 4.836, 18.779], [5.158, 3.584, 20.275], [5.285, 8.481, 20.491], [8.849, 4.798, 18.82], [5.661, 1.821, 19.397], [4.83, 8.522, 14.988], [5.326, 7.61, 24.097], [1.825, 2.36, 24.099], [0.074, 8.906, 24.474], [3.709, 0.607, 19.056], [3.295, 2.454, 19.772], [7.07, 4.501, 20.758], [8.825, 0.884, 22.708], [1.805, 8.67, 20.337], [5.323, 8.858, 22.512], [7.136, 0.467, 18.938], [7.144, 9.969, 20.817], [5.326, 6.135, 22.706], [5.632, 7.438, 18.042], [7.073, 8.906, 24.471], [5.372, 9.79, 18.998], [7.075, 3.657, 24.473], [1.541, 7.498, 18.707], [0.072, 3.657, 24.47], [0.075, 5.025, 22.996], [8.826, 7.61, 24.1], [8.826, 6.137, 22.709], [0.253, 2.364, 20.351], [8.943, 3.559, 20.374], [0.662, 6.618, 15.702], [3.841, 10.417, 17.187], [5.296, 9.829, 12.794], [8.925, 9.909, 18.853], [8.464, 1.902, 19.415], [3.59, 7.534, 20.33], [1.485, 1.302, 13.676], [1.549, 6.635, 14.868], [2.994, 10.354, 13.99], [3.443, 6.181, 18.492], [9.008, 8.669, 15.775], [0.581, 9.199, 16.665], [4.811, 6.248, 13.912], [3.515, 8.01, 12.728], [2.768, 6.297, 15.001], [7.351, 5.674, 16.577], [8.233, 5.157, 15.998], [8.338, 0.68, 15.146], [10.07, 8.884, 16.211], [0.401, 1.802, 16.717]]}, "structure_after_r2SCAN": {"cell_angstrom": [10.5, 10.5, 30.0], "elements": "O O O O O O Si O Si Si Si O O O O O Si Si Si O O O O O O Si Si Si O O O Si O O O O Si O O O O Si O O O O Si Si O O Si Si O O Si O O O O O Si Si Si Si O O O Si O O O Si O O Hf O O Hf Hf Hf O O O Hf O O O O Hf O O O Hf O O Hf O O O O Hf O Hf O O Hf O O O O O O Hf Hf Hf O Hf Hf O O O Hf Hf O Hf O O O Hf O Hf O O O O O O O O Hf Hf O O Hf O O O O O O Ca C O Ca O O Ca O O O C Ca C C", "tags": "01000110010010111010110110011101111010000110111101110000110000011010101022221112112112212212212122211122122221112211111112221112121121212122221111111111111111111111", "positions_angstrom": [[2.609, 7.785, 8.512], [8.56, 3.424, 12.582], [5.663, 5.964, 8.729], [4.306, 8.141, 6.564], [8.296, 1.01, 6.4], [9.397, 8.463, 11.668], [9.39, 9.988, 12.311], [8.242, 5.737, 7.724], [5.286, 4.387, 8.663], [9.661, 4.33, 11.887], [10.488, 8.053, 6.678], [6.395, 3.799, 7.654], [3.367, 3.014, 11.92], [2.153, 3.563, 5.944], [5.238, 3.811, 10.158], [1.238, 9.753, 9.7], [2.268, 4.201, 11.683], [8.825, 5.439, 6.238], [1.291, 8.17, 9.358], [3.838, 4.085, 8.001], [4.727, 1.248, 10.356], [2.948, 5.611, 12.085], [0.274, 1.742, 6.234], [6.444, 4.853, 13.46], [6.972, 7.803, 12.15], [6.728, 1.001, 6.731], [0.624, 3.317, 6.478], [3.92, 9.336, 13.305], [7.893, 6.919, 9.944], [9.753, 0.435, 11.041], [6.477, 1.127, 8.359], [5.686, 0.272, 9.488], [0.776, 4.008, 12.43], [6.724, 9.942, 10.429], [6.018, 2.519, 12.286], [6.797, 8.0, 7.748], [0.687, 3.434, 9.578], [1.538, 8.068, 6.16], [9.853, 0.628, 8.428], [2.889, 5.972, 6.489], [6.051, 10.086, 6.307], [2.214, 7.082, 12.143], [1.064, 1.891, 9.918], [4.785, 4.361, 5.584], [7.82, 10.2, 12.787], [1.928, 4.312, 10.119], [4.852, 2.634, 11.216], [0.223, 0.511, 9.77], [9.567, 6.902, 5.94], [9.828, 3.921, 10.314], [6.653, 9.432, 11.964], [8.382, 7.205, 11.455], [9.976, 4.324, 5.908], [4.895, 9.647, 8.628], [7.15, 6.618, 8.541], [6.222, 2.207, 5.747], [10.201, 10.433, 13.576], [1.379, 7.374, 10.784], [7.487, 4.775, 5.475], [0.604, 3.731, 8.032], [3.409, 4.463, 6.467], [5.507, 8.925, 7.31], [6.265, 3.812, 6.033], [7.034, 3.36, 13.333], [1.26, 7.038, 13.479], [0.049, 7.833, 8.33], [0.761, 2.533, 15.43], [2.859, 7.511, 6.928], [9.177, 5.894, 11.992], [9.984, 9.557, 6.329], [0.761, 2.364, 17.648], [9.77, 0.587, 6.821], [7.914, 3.907, 21.956], [0.922, 9.158, 21.963], [6.165, 10.572, 22.441], [2.665, 1.512, 23.97], [-0.864, 5.163, 20.319], [4.5, 9.583, 16.494], [0.96, 3.948, 19.79], [4.416, 2.659, 23.544], [7.244, 2.494, 14.631], [4.49, 5.23, 18.26], [2.67, 9.203, 23.921], [9.625, 1.086, 18.704], [6.084, 7.671, 20.042], [0.918, 6.436, 22.153], [6.168, 6.763, 23.965], [9.614, 10.325, 20.331], [6.166, 5.322, 22.44], [0.917, 3.908, 21.958], [2.625, 5.082, 20.339], [4.42, 3.905, 21.957], [2.666, 10.571, 22.444], [8.657, 5.264, 15.345], [7.916, 9.156, 21.959], [6.178, 6.383, 18.503], [-0.832, 6.762, 23.967], [4.415, 1.184, 22.155], [6.167, 1.513, 23.966], [-0.847, 7.794, 20.198], [-0.853, 6.495, 18.648], [7.908, 7.598, 18.249], [7.916, 2.66, 23.541], [2.668, 3.954, 23.915], [2.712, 10.324, 20.308], [0.919, 7.907, 23.545], [0.917, 1.186, 22.155], [-0.834, 1.514, 23.968], [2.668, 6.761, 23.966], [6.102, 10.695, 16.513], [0.915, 10.509, 18.519], [9.685, 1.358, 16.524], [-0.833, 10.573, 22.444], [2.667, 5.322, 22.439], [7.935, 8.925, 19.836], [0.66, 5.129, 18.259], [4.262, 3.952, 19.756], [4.35, 8.797, 19.896], [7.934, 5.124, 18.295], [4.883, 2.287, 18.803], [4.503, 8.644, 14.66], [4.418, 7.908, 23.541], [0.917, 2.659, 23.543], [-0.834, 9.204, 23.919], [2.73, 0.976, 18.519], [2.524, 2.697, 19.553], [6.185, 4.856, 20.218], [7.917, 1.183, 22.153], [0.934, 8.91, 19.79], [4.415, 9.156, 21.956], [6.269, 0.876, 18.445], [6.286, 10.333, 20.252], [4.418, 6.434, 22.151], [4.797, 7.874, 17.677], [6.164, 9.205, 23.916], [4.443, 10.242, 18.515], [6.167, 3.956, 23.917], [0.564, 7.804, 18.119], [-0.836, 3.955, 23.914], [-0.834, 5.323, 22.44], [7.917, 7.908, 23.544], [7.918, 6.435, 22.153], [-0.655, 2.662, 19.938], [8.06, 3.865, 19.829], [0.894, 6.444, 15.604], [3.073, 10.928, 16.601], [5.256, 9.85, 12.551], [8.098, 10.27, 18.298], [7.71, 2.254, 18.717], [2.68, 7.819, 19.68], [1.374, 1.363, 13.653], [1.723, 6.546, 14.703], [2.853, 10.427, 13.438], [2.452, 6.455, 17.713], [9.217, 8.731, 15.678], [1.02, 9.188, 15.715], [4.946, 6.357, 13.696], [3.495, 8.031, 12.367], [2.96, 6.273, 14.798], [6.588, 6.109, 16.01], [7.613, 5.634, 15.647], [8.012, 0.577, 15.105], [10.378, 8.942, 15.693], [0.258, 2.117, 16.471]]}, "run_times": ["melt and quench of 2 cells with the learned potential PET-MAD, 64 runs (164 atoms): 2,156 to 4,932 s each on 4 vCPUs (AMD EPYC, Intel Xeon).", "r²SCAN relaxation, 125 runs (164 atoms): 141 to 1,114 s each on 16 vCPUs (AMD EPYC, Intel Xeon).", "HSE06 single point, 4 runs (164 atoms): 451 to 696 s each on 16 vCPUs (AMD EPYC)."]}